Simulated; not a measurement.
{"formula": "SrCaHf2O6", "space_group": "Pmc2_1", "property": "effective masses", "method": {"name": "r²SCAN without spin–orbit coupling or phonons, as the bare bands' conductivity masses, averaged over each edge's carriers at 300 K", "program": "The DFT code and BoltzTraP2 26.3.1", "known_error": "We have no test on bands as narrow as its holes', whose masses depend strongly on the functional, and whose real carriers often hop as small polarons, while in our tests the electrons' masses of 12 semiconductors were 8% off HSE06's."}, "notes": ["A carrier's mass is the harmonic mean over directions.", "The distance to the next band is the least at one k-point, among the states within 0.1 eV of the edge.", "The remaining notes are on the crystal's structure and ground state.", "The gap in r²SCAN is typically 20 to 30% too narrow, by our tests."], "values": {"electron_mass_mₑ": 0.86, "electron_masses_by_direction_mₑ": {"along a": 0.66, "along c": 0.95, "along b": 1.1}, "electron_density_of_states_mass_mₑ": 0.83, "effective_density_of_conduction_states_at_300_K_per_cm3": 1.9e+19, "conduction_bottom_at": "Γ", "distance_to_the_next_conduction_band_eV": 0.1, "hole_mass_mₑ": 3.5, "hole_masses_by_direction_mₑ": {"along a": 2.6, "along c": 3.5, "along b": 5.6}, "hole_density_of_states_mass_mₑ": 5.5, "effective_density_of_valence_states_at_300_K_per_cm3": 3.2e+20, "valence_top_at": "Γ", "distance_to_the_next_valence_band_eV": 0.0}, "structure": {"cell": {"a": 8.074, "b": 5.661, "c": 5.77}, "sites": [["Sr", "2a", 0, 0.2396, 0], ["Ca", "2b", 0.5, 0.2573, 0.0815], ["Hf", "4c", 0.2549, 0.2489, 0.5367], ["O", "2a", 0, 0.3242, 0.5529], ["O", "2b", 0.5, 0.1512, 0.4994], ["O", "4c", 0.2118, 0.0429, 0.244], ["O", "4c", 0.3031, 0.4548, 0.8301]], "relaxed_in": "r²SCAN", "starting_structure": "a calculated one from the Alexandria database"}, "ground_state": {"method": "r²SCAN", "program": "dft", "energy_above_hull_meV_per_atom": 10, "magnetic_order": "none"}, "run_times": {"this_property": ["r²SCAN single point with band energies, 5 runs (20 atoms, 36 k-points): from 12 s (bands at 45 k-points) to 73 s (bands at 320 k-points) on 16 vCPUs (AMD EPYC), summing to 3.9 min.", "r²SCAN single point with band energies, 2 runs (20 atoms, 36 k-points): 16 s (bands at 1 k-point) and 29 s (bands at 25 k-points) on 4 vCPUs (AMD EPYC).", "BoltzTraP2, band interpolation and Boltzmann transport (20 atoms, 13 bands, 545 irreducible k-points): 27 s on 4 vCPUs (AMD EPYC).", "Together these used 67 vCPU-minutes."]}}